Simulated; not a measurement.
{"material": "amorphous SiO₂/largely crystalline HfO₂ with an oxide layer of 75% V and 25% Sn", "family": "dipole layers between amorphous silica and largely crystalline hafnia", "design": {"dopant": "Sn", "codopant": "V", "share": 75}, "added_cations_1e14_per_cm2": {"Sn": 1.81, "V": 5.44}, "method": "Learned potentials made this structure. NEP89 quenched the two films, and PET-MAD relaxed them, and then, with every mass set to 25 u, melted the middle of the stack at 5000 K, held it at 3200 K for 4.5 ps, cooled it to 1400 K in 9 ps and then to 100 K, and relaxed it. r²SCAN at 500 eV (PAW, Γ point, dipole correction) then relaxed it for up to 12 steps, towards 0.12 eV/Å. Atoms tagged 0 stayed where the potentials put them, and those tagged 2 moved as one body. The undoped stacks' and crystalline oxides' values were calculated beforehand in the DFT code, with the same PAW files. A threshold shift is the vacuum step of a blank, which is the same stack with a layer of HfO₂, less this stack's.", "check_against_measurements": "This method missed its check: for six elements, differences between mean shifts were 0.32 V off, where 0.25 was allowed and predicting no change gives 0.44. That supports a large change's direction, and not its size. The other quantities are unchecked. No measured shift was compared for Sn. No measured shift was compared for V.", "limits": "There is no silicon channel, gate metal or fixed charge, and the layer was put at the interface by hand. The potentials have no explicit long-range electrostatics. PET-MAD's energies favour large dipoles more than r²SCAN's do, so it probably exaggerates differences between layers. The slab's free faces can set its gap. The melt's height is fixed by an assumed volume for each oxide, which the added thickness mostly repeats.", "note": "This is one small glass. Its step scatters from glass to glass by 0.6 to 1.2 V, depending on the layer, so only the mean of many is a prediction. A state's shares are as the DFT code divides it among the atoms, and another division would give other shares.", "zero_of_the_shifts": "The blank only adds HfO₂ to HfO₂, which should shift nothing, yet its vacuum step lies 0.26 ± 0.05 V from that of the stack with no layer, for an unknown cause. So the zero of these shifts is unsure by about that much, and those from the blank were mostly more negative than the measured ones. This layer's mean shift is negative from the blank and positive from the stack with no layer, so the calculation doesn't show which way it moves a threshold.", "threshold_shift_of_all_cells_V": {"mean": -0.144, "standard_error": 0.078, "cells": 119, "mean_from_the_stack_with_no_layer": 0.134}, "r2SCAN": {"vacuum_step_hafnia_less_silica_eV": -0.796, "slab_gap_eV": 1.617, "highest_filled_state_shares": {"O": 0.95, "Si": 0.0, "Hf": 0.05, "V": 0.0, "Sn": 0.0}, "lowest_empty_state_shares": {"O": 0.25, "Si": 0.0, "Hf": 0.02, "V": 0.72, "Sn": 0.01}, "threshold_shift_V": -0.259, "largest_force_left_eV_per_angstrom": 0.12, "dopants": {"Sn": {"effective_coordination_number": 5.27, "oxygen_bond_angstrom": 2.028, "share_of_its_oxygens_on_Si": 0.0, "share_of_its_oxygens_on_Hf": 0.7}, "V": {"effective_coordination_number": 3.97, "oxygen_bond_angstrom": 1.724, "share_of_its_oxygens_on_Si": 0.17, "share_of_its_oxygens_on_Hf": 0.48}}, "Si_O_Si_bridges": 46, "oxygens_on_one_Si": 4, "O_O_bonds": 0}, "structure_from_the_learned_potentials": {"cell_angstrom": [10.5, 10.5, 30.0], "elements": "O Si O O O Si Si Si Si O O Si O O Si O O Si O O O Si O O O O O Si Si Si O O O O O Si O Si O Si O O O Si Si O O O Si Si O O Si O Si O O O O O O Si O O Si O O O O O O Si Hf O O Hf O Hf O Hf O O Hf O Hf O O O O O Hf Hf Hf O O Hf O O O Hf O Hf O Hf O O O O Hf Hf Hf Hf O Hf O O O Hf O O O O O Hf O Hf O O O O Hf O O O O Hf O O O O O Hf O O O V O Sn V O V O O V O O O O O O O V O O O O O V Sn O O", "tags": "000101101000011110101101111000110100010111000001100111101000011001010111222211211122221111112221221122221111221112222112212122111112211121222211111111111111111111111111111", "positions_angstrom": [[9.705, 2.914, 5.362], [5.353, 4.503, 6.773], [2.316, 9.972, 5.887], [6.306, 3.554, 10.606], [0.91, 6.389, 7.703], [9.306, 6.068, 12.203], [5.142, 0.391, 13.035], [0.956, 6.766, 6.104], [1.58, 7.04, 11.716], [6.154, 0.969, 7.969], [7.594, 1.298, 5.8], [10.492, 2.656, 8.513], [0.578, 3.699, 7.417], [7.483, 8.542, 10.354], [5.017, 2.678, 11.047], [1.48, 7.226, 10.1], [2.106, 10.193, 10.458], [9.18, 1.547, 6.139], [5.368, 9.935, 9.994], [6.654, 5.392, 6.394], [1.37, 3.201, 11.514], [2.34, 9.85, 12.036], [1.204, 1.643, 8.891], [2.466, 8.26, 12.262], [8.379, 6.233, 13.541], [5.491, 1.786, 12.293], [7.68, 4.599, 15.883], [7.882, 5.614, 7.399], [3.874, 9.891, 6.424], [2.011, 6.292, 8.889], [0.105, 7.034, 12.388], [6.277, 6.219, 9.998], [5.508, 2.968, 6.256], [9.693, 4.496, 12.21], [10.183, 0.298, 5.789], [0.75, 9.684, 6.352], [4.953, 0.424, 5.721], [7.64, 7.084, 9.735], [9.308, 1.839, 7.738], [2.454, 4.329, 11.104], [10.079, 10.466, 10.162], [3.888, 3.732, 11.45], [0.666, 5.363, 5.28], [6.073, 1.426, 6.403], [3.725, 6.947, 6.586], [9.153, 5.271, 6.555], [5.13, 4.514, 8.394], [2.258, 4.814, 9.549], [10.255, 3.235, 11.4], [10.303, 4.247, 6.096], [4.221, 5.457, 6.129], [9.894, 3.355, 9.826], [0.971, 0.085, 9.344], [7.648, 0.549, 10.855], [6.315, 4.681, 9.476], [3.804, 10.355, 7.988], [9.64, 1.87, 11.988], [2.442, 7.147, 5.65], [4.506, 8.368, 6.349], [0.769, 9.697, 7.986], [0.193, 8.203, 5.887], [6.652, 9.775, 10.941], [6.097, 9.698, 12.469], [7.91, 7.113, 8.05], [4.909, 0.551, 8.938], [2.284, 5.636, 12.024], [7.689, 4.542, 8.62], [4.426, 1.825, 9.797], [3.37, 6.848, 8.182], [3.62, 0.071, 12.653], [8.747, 6.387, 10.706], [9.167, 0.441, 11.399], [0.919, 6.52, 24.281], [0.91, 2.518, 22.713], [0.918, 5.043, 22.897], [4.417, 1.266, 24.293], [0.29, 6.714, 18.094], [2.364, 10.336, 19.455], [2.668, 5.369, 24.713], [1.017, 2.961, 20.39], [2.771, 9.383, 21.11], [9.225, 4.231, 18.512], [6.166, 3.929, 23.187], [6.168, 0.118, 24.72], [0.915, 1.263, 24.293], [7.914, 10.296, 22.899], [4.922, 3.06, 15.968], [0.63, 0.888, 20.108], [6.032, 8.708, 20.939], [2.66, 7.661, 16.816], [8.142, 4.538, 20.263], [4.646, 2.769, 20.556], [7.917, 6.519, 24.284], [4.413, 7.767, 22.706], [0.917, 10.298, 22.892], [5.752, 5.374, 18.219], [2.665, 2.56, 24.667], [7.912, 2.519, 22.707], [9.568, 8.948, 20.97], [9.752, 10.106, 19.307], [6.169, 7.809, 24.661], [7.916, 1.268, 24.291], [4.418, 10.294, 22.904], [2.667, 3.928, 23.191], [7.264, 6.226, 19.386], [9.458, 9.214, 17.385], [7.791, 9.409, 19.302], [0.979, 4.884, 19.582], [6.166, 9.181, 23.189], [9.666, 9.184, 23.177], [0.464, 4.739, 17.573], [3.335, 2.78, 17.5], [8.302, 9.37, 14.921], [4.417, 6.514, 24.288], [2.66, 7.812, 24.658], [9.659, 2.564, 24.669], [7.912, 7.769, 22.698], [0.708, 6.814, 20.241], [2.529, 6.682, 20.823], [9.668, 5.374, 24.711], [4.416, 5.043, 22.898], [7.352, 1.918, 16.347], [9.667, 7.814, 24.648], [4.093, 7.822, 20.589], [4.413, 2.515, 22.708], [2.665, 9.18, 23.183], [0.383, 8.613, 15.037], [3.193, 1.665, 19.355], [1.275, 2.8, 18.179], [5.776, 1.181, 20.17], [7.874, 7.808, 20.603], [9.668, 0.12, 24.709], [6.167, 5.368, 24.712], [1.241, 10.427, 17.524], [4.518, 3.876, 18.789], [5.901, 10.176, 18.983], [2.662, 0.117, 24.712], [9.289, 6.242, 20.796], [7.916, 5.046, 22.896], [0.919, 7.768, 22.695], [6.164, 2.56, 24.662], [9.665, 3.931, 23.192], [7.043, 3.536, 18.513], [3.068, 6.132, 14.609], [8.898, 1.439, 18.485], [8.493, 5.879, 15.318], [9.853, 3.053, 16.495], [0.696, 1.566, 16.488], [3.331, 6.172, 16.159], [9.698, 3.55, 21.071], [8.359, 2.79, 17.604], [6.591, 9.725, 17.0], [4.116, 9.301, 19.0], [7.956, 8.902, 16.426], [5.041, 5.98, 16.479], [5.385, 0.599, 14.62], [2.476, 1.977, 15.881], [10.136, 0.731, 15.002], [4.892, 1.091, 17.497], [6.245, 3.986, 21.022], [0.925, 8.758, 19.221], [5.679, 1.596, 16.046], [2.766, 3.543, 21.116], [7.764, 7.164, 16.378], [1.118, 10.322, 13.014], [9.172, 9.836, 12.603], [4.709, 6.609, 19.2], [10.267, 9.864, 14.033], [0.834, 8.37, 17.052], [2.493, 4.727, 16.929], [10.088, 5.671, 15.814]]}, "structure_after_r2SCAN": {"cell_angstrom": [10.5, 10.5, 30.0], "elements": "O Si O O O Si Si Si Si O O Si O O Si O O Si O O O Si O O O O O Si Si Si O O O O O Si O Si O Si O O O Si Si O O O Si Si O O Si O Si O O O O O O Si O O Si O O O O O O Si Hf O O Hf O Hf O Hf O O Hf O Hf O O O O O Hf Hf Hf O O Hf O O O Hf O Hf O Hf O O O O Hf Hf Hf Hf O Hf O O O Hf O O O O O Hf O Hf O O O O Hf O O O O Hf O O O O O Hf O O O V O Sn V O V O O V O O O O O O O V O O O O O V Sn O O", "tags": "000101101000011110101101111000110100010111000001100111101000011001010111222211211122221111112221221122221111221112222112212122111112211121222211111111111111111111111111111", "positions_angstrom": [[9.705, 2.914, 5.362], [5.353, 4.503, 6.773], [2.316, 9.972, 5.887], [6.299, 3.579, 10.605], [0.91, 6.389, 7.703], [9.291, 6.117, 12.149], [5.132, 0.448, 13.023], [0.956, 6.766, 6.104], [1.569, 7.07, 11.713], [6.154, 0.969, 7.969], [7.594, 1.298, 5.8], [10.492, 2.656, 8.513], [0.578, 3.699, 7.417], [7.453, 8.548, 10.375], [5.006, 2.704, 11.023], [1.477, 7.234, 10.092], [2.113, 10.2, 10.41], [9.18, 1.547, 6.139], [5.331, 9.93, 10.003], [6.654, 5.392, 6.394], [1.337, 3.238, 11.536], [2.332, 9.903, 11.995], [1.204, 1.643, 8.891], [2.414, 8.32, 12.25], [8.264, 6.342, 13.403], [5.495, 1.823, 12.264], [7.548, 4.974, 15.947], [7.882, 5.614, 7.399], [3.874, 9.891, 6.424], [2.011, 6.292, 8.889], [0.094, 7.054, 12.381], [6.288, 6.227, 9.999], [5.508, 2.968, 6.256], [9.655, 4.542, 12.193], [10.183, 0.298, 5.789], [0.75, 9.684, 6.352], [4.953, 0.424, 5.721], [7.638, 7.108, 9.72], [9.308, 1.839, 7.738], [2.435, 4.349, 11.111], [10.056, 10.504, 10.116], [3.868, 3.743, 11.436], [0.666, 5.363, 5.28], [6.073, 1.426, 6.403], [3.725, 6.947, 6.586], [9.153, 5.271, 6.555], [5.13, 4.514, 8.394], [2.239, 4.816, 9.552], [10.228, 3.285, 11.384], [10.303, 4.247, 6.096], [4.221, 5.457, 6.129], [9.902, 3.397, 9.804], [0.964, 0.09, 9.326], [7.597, 0.575, 10.769], [6.316, 4.695, 9.47], [3.804, 10.355, 7.988], [9.565, 1.924, 11.928], [2.442, 7.147, 5.65], [4.506, 8.368, 6.349], [0.769, 9.697, 7.986], [0.193, 8.203, 5.887], [6.623, 9.788, 10.942], [6.107, 9.753, 12.484], [7.91, 7.113, 8.05], [4.909, 0.551, 8.938], [2.284, 5.666, 12.02], [7.689, 4.542, 8.62], [4.426, 1.837, 9.78], [3.37, 6.848, 8.182], [3.629, 0.093, 12.605], [8.789, 6.422, 10.636], [9.112, 0.503, 11.311], [0.839, 6.946, 24.054], [0.831, 2.943, 22.486], [0.839, 5.469, 22.67], [4.337, 1.692, 24.066], [0.202, 7.148, 17.967], [2.308, 10.786, 19.266], [2.589, 5.795, 24.486], [0.923, 3.398, 20.209], [2.707, 9.818, 20.899], [9.134, 4.677, 18.304], [6.087, 4.355, 22.96], [6.089, 0.543, 24.492], [0.836, 1.688, 24.066], [7.835, 10.722, 22.672], [4.792, 3.385, 15.678], [0.572, 1.332, 19.945], [5.945, 9.13, 20.688], [2.556, 8.095, 16.638], [8.061, 4.987, 20.06], [4.558, 3.253, 20.33], [7.838, 6.944, 24.056], [4.334, 8.192, 22.478], [0.837, 10.724, 22.664], [5.725, 5.816, 17.965], [2.586, 2.985, 24.44], [7.832, 2.945, 22.48], [9.574, 9.307, 20.736], [9.71, 10.582, 19.099], [6.09, 8.234, 24.434], [7.837, 1.693, 24.064], [4.338, 10.72, 22.677], [2.587, 4.353, 22.964], [7.22, 6.692, 19.136], [9.3, 9.483, 17.295], [7.746, 10.013, 19.243], [0.867, 5.329, 19.436], [6.087, 9.606, 22.962], [9.586, 9.609, 22.95], [0.388, 5.196, 17.437], [3.256, 3.221, 17.286], [8.226, 10.017, 14.829], [4.338, 6.939, 24.061], [2.581, 8.237, 24.431], [9.58, 2.989, 24.442], [7.833, 8.194, 22.471], [0.621, 7.288, 20.134], [2.473, 7.1, 20.596], [9.588, 5.8, 24.484], [4.337, 5.468, 22.671], [7.264, 2.342, 16.117], [9.588, 8.24, 24.421], [4.018, 8.24, 20.344], [4.334, 2.941, 22.481], [2.586, 9.606, 22.956], [0.238, 8.947, 14.959], [3.122, 2.122, 19.117], [1.188, 3.262, 17.998], [5.646, 1.625, 20.06], [7.821, 8.264, 20.383], [9.589, 0.545, 24.482], [6.088, 5.793, 24.484], [0.968, 10.874, 17.415], [4.478, 4.325, 18.523], [5.825, 10.629, 18.88], [2.583, 0.543, 24.485], [9.195, 6.677, 20.611], [7.837, 5.472, 22.669], [0.84, 8.194, 22.467], [6.084, 2.986, 24.435], [9.586, 4.357, 22.965], [6.984, 3.923, 18.359], [2.962, 6.597, 14.417], [8.91, 1.884, 18.163], [8.339, 6.214, 15.2], [9.8, 3.553, 16.254], [0.568, 2.023, 16.337], [3.24, 6.614, 15.964], [9.594, 3.975, 20.854], [8.272, 3.265, 17.356], [6.514, 10.104, 16.918], [4.031, 9.746, 18.787], [7.85, 9.336, 16.248], [4.945, 6.398, 16.235], [5.307, 0.742, 14.6], [2.393, 2.268, 15.763], [10.18, 1.144, 14.772], [4.88, 1.548, 17.37], [6.151, 4.46, 20.8], [0.912, 9.188, 19.049], [5.599, 1.956, 15.87], [2.686, 3.986, 20.891], [7.578, 7.608, 16.014], [1.11, 10.488, 12.898], [9.15, 9.912, 12.525], [4.666, 7.044, 18.937], [10.222, 10.192, 13.923], [0.737, 8.781, 16.947], [2.394, 5.162, 16.694], [9.925, 6.136, 15.691]]}, "run_times": ["melt and quench of 2 cells with the learned potential PET-MAD, 64 runs (171 atoms): 2,137 to 6,844 s each on 4 vCPUs (AMD EPYC, Intel Xeon).", "r²SCAN relaxation, 128 runs (171 atoms): 112 to 1,856 s each on 16 vCPUs (AMD EPYC, Intel Xeon).", "HSE06 single point, 4 runs (171 atoms): 634 to 1,281 s each on 16 vCPUs (AMD EPYC, Intel Xeon)."]}